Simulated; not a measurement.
{"formula": "SrPd2Sb2", "space_group": "P2_1/m", "property": "plasma frequency and Fermi velocity", "method": {"name": "r²SCAN", "program": "The DFT code and BoltzTraP2 26.3.1", "known_error": "In our tests on 28 metals, its plasma frequencies missed the measured ones by 13% in the median and were mostly too high, most of all in the magnets Fe and FeSn, at 1.7 and 2.6 times the measured."}, "notes": ["BoltzTraP2 interpolated the bands from 1786 irreducible k-points. The sums over the Fermi surface are at 300 K, without spin–orbit coupling. The plasma frequency is Drude's, unscreened. All electrons are taken to have one mean free path λ, which isn't calculated. Correlations that make electrons heavier are left out."], "structure": {"cell": {"a": 4.692, "b": 4.673, "c": 10.708, "beta": 90.86}, "sites": [["Sr", "2e", 0.2473, 0.25, 0.2416], ["Pd", "2e", 0.2494, 0.25, 0.6273], ["Pd", "2e", 0.7745, 0.25, 0.0002], ["Sb", "2e", 0.2647, 0.25, 0.8744], ["Sb", "2e", 0.7474, 0.25, 0.5005]], "relaxed_in": "r²SCAN", "starting_structure": "a calculated one from the Alexandria database"}, "values": {"plasma_frequency_eV": 3.85, "rms_fermi_velocity_1e5_m_per_s": 5.57, "resistivity_times_mean_free_path_1e-16_ohm_m2": 20.1, "lowest_plasma_frequency_eV": 2.39, "highest_plasma_frequency_eV": 4.41, "resistivity_times_mean_free_path_along_best_axis_1e-16_ohm_m2": 15.7, "resistivity_times_mean_free_path_along_worst_axis_1e-16_ohm_m2": 43.6}, "ground_state": {"method": "r²SCAN", "program": "dft", "energy_above_hull_meV_per_atom": 0, "magnetic_order": "none"}, "notes_on_the_results": {"notes": ["The plasma frequency is 4.41 eV along b, 4.40 along a and 2.39 along c, with a root mean square of 3.85. On their own k-mesh, these sums have 0.43 states per eV and atom at the Fermi level.", "The resistivity times λ is 15.7 × 10⁻¹⁶ Ω m² along b, 16.0 normal to the bc plane and 43.6 along c, with a harmonic mean of 20.1."]}, "run_times": {"this_property": ["r²SCAN single point with band energies, 8 runs (10 atoms, 196 k-points): from 14 s (bands at 241 k-points) to 44 s (bands at 893 k-points) on 16 vCPUs, summing to 4.0 min.", "BoltzTraP2, band interpolation and Boltzmann transport, 4 runs (10 atoms, 5 bands): from 4 s (88 irreducible k-points) to 20 s (1,786 irreducible k-points) on 4 vCPUs (Intel Xeon), summing to 41 s.", "Together these used 67 vCPU-minutes."]}}